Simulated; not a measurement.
{"material": "amorphous Ti₁O₁.₂₂N₀.₅₂ on Si", "family": "amorphous insulators on silicon, germanium and other cubic channels", "design": {"channel": "Si", "host": "Ti", "guest": null, "share": 0.2, "nitrogen": 0.3}, "what": "one periodic stack of amorphous Ti₁O₁.₂₂N₀.₅₂ and Si(001), with two interfaces", "formula": "Ti45N28O64Si88", "method": "A stack is periodic, with two abrupt interfaces on Si(001), and has no native oxide, interlayer, hydrogen or fixed charge. The insulator has just enough extra anions to take the electrons of the faces' cut bonds. The insulator was melted and quenched between the faces by the learned potential PET-MAD, with every mass set to 25 u, under restraints that keep the channel whole, its back bonds free of anions, the anions apart and the film unpolarised. Then r²SCAN relaxed it for up to about eight steps at one k-point, with the channel's inner planes held, and lined up the two sides by the potentials at their atoms. The insulator's edges are medians over 6 cells of the glass alone, which PET-MAD quenched and r²SCAN relaxed. They are from PBE0 with 1/ε∞ of exact exchange, in one snapshot of PET-MAD's zero-point and 300 K vibrations. The channel's edges are HSE06's at r²SCAN's lattice, with the valence edge raised as spin–orbit coupling raises r²SCAN's. The code is our DFT code, but for the channel's lattice and spin–orbit shift and the glass's ε∞, which are VASP's.", "check_against_measurements": {"summary": "This method failed its check, against internal photoemission from one group on 12 channels and photoemission from seven groups on silicon. Between channels, a change in the insulator's conduction edge over the channel's valence edge was 0.68 eV off (root mean square), where 0.5 was allowed and predicting no change gives 0.70. A change of insulator was 0.69 eV off for electrons, against 0.64, and 0.87 for holes, against 0.92. Without silica, both were about twice as far off as predicting no change. Against internal photoemission, the conduction edges of insulators other than silica lay 0.5 eV too low on silicon, on average, and 0.5 eV too high on germanium. Barriers for holes were 0.7 eV too high on average, and Al₂O₃'s and HfO₂'s on silicon 0.9 to 2.3 eV too high. Nine of the alloy channels weren't compared, SiGe among them. The channel's gap, which the barrier for electrons subtracts, is unchecked, as are the density, the permittivity and the bonds.", "properties": {}}, "caveats": ["The potential feels no long-range field, and it sets where the ions near the interface end up, and so the interface's dipole. Melting eight pairs again in r²SCAN moved their mean barriers by up to 0.7 eV, and the standard errors leave that out.", "A stack has a gap if r²SCAN gives it over 0.3 eV at its one k-point. The others are averaged in, and the mean is unsound if they are the majority.", "By our own rule, a cell is partly crystallised if its cations' strongest Bragg peak is over half a perfect crystal's. Glassy ones have 0.15 to 0.4 of it, and some lie between.", "The hybrid's gaps of these glasses can miss those of real films by about 2 eV either way. Silica's is 9.9 eV against a measured 8.9 (Afanas'ev and Stesmans, 2000)."], "against_photoemission": "This very pair wasn't compared. In the check's TiO₂ on Si, the barrier for holes is 1.13 eV above one group's measured value. Nitrogen moves the valence edge, and this design may miss by another amount.", "this_stack": {"electron_barrier_ev": null, "hole_barrier_ev": null, "r2scan_gap_at_one_k_point_ev": 0.166}, "mean_of_all_stacks": {"electron_barrier_ev": null, "hole_barrier_ev": null, "percent_with_a_gap": 0.0}, "partly_crystallised": false, "strongest_bragg_peak_of_the_cations": 0.2, "mean_atom_of_the_channel_faces": {"bonds_to_insulator_anions": 2.0, "bonds_to_insulator_cations": 0.062, "bonds_along_the_face": 0.0, "share_with_under_four_bonds": 0.0}, "largest_force_left_ev_angstrom": 0.128, "quench_ps": 13.8, "structure_from_learned_potential": {"lattice_angstrom": [[10.88, 0.0, 0.0], [0.0, 10.88, 0.0], [0.0, 0.0, 30.58]], "sites_fractional": [["Si", 0.0297, 0.0315, 0.4513], ["Si", 0.2342, 0.2386, 0.4462], ["Si", 0.0144, 0.5232, 0.4432], ["Si", 0.2142, 0.7398, 0.4477], ["Si", 0.5124, 0.0218, 0.4375], ["Si", 0.7231, 0.2277, 0.4487], ["Si", 0.5126, 0.5337, 0.4419], ["Si", 0.7451, 0.7184, 0.4469], ["Si", 0.1189, 0.3718, 0.4017], ["Si", 0.3717, 0.136, 0.3973], ["Si", 0.1144, 0.881, 0.402], ["Si", 0.3669, 0.6392, 0.4012], ["Si", 0.6232, 0.3785, 0.4034], ["Si", 0.8796, 0.1317, 0.4056], ["Si", 0.6351, 0.8721, 0.4036], ["Si", 0.8762, 0.6236, 0.3967], ["Si", 0.9967, 0.2505, 0.3563], ["Si", 0.2475, 0.9998, 0.3567], ["Si", 0.9993, 0.7536, 0.3551], ["Si", 0.2494, 0.4997, 0.3577], ["Si", 0.503, 0.2562, 0.3554], ["Si", 0.757, 0.0011, 0.3587], ["Si", 0.5022, 0.7547, 0.3569], ["Si", 0.7483, 0.4963, 0.3558], ["Si", 0.125, 0.125, 0.3113], ["Si", 0.375, 0.375, 0.3113], ["Si", 0.125, 0.625, 0.3113], ["Si", 0.375, 0.875, 0.3113], ["Si", 0.625, 0.125, 0.3113], ["Si", 0.875, 0.375, 0.3113], ["Si", 0.625, 0.625, 0.3113], ["Si", 0.875, 0.875, 0.3113], ["Si", 0.0, 0.0, 0.2668], ["Si", 0.25, 0.25, 0.2668], ["Si", 0.0, 0.5, 0.2668], ["Si", 0.25, 0.75, 0.2668], ["Si", 0.5, 0.0, 0.2668], ["Si", 0.75, 0.25, 0.2668], ["Si", 0.5, 0.5, 0.2668], ["Si", 0.75, 0.75, 0.2668], ["Si", 0.125, 0.375, 0.2224], ["Si", 0.375, 0.125, 0.2224], ["Si", 0.125, 0.875, 0.2224], ["Si", 0.375, 0.625, 0.2224], ["Si", 0.625, 0.375, 0.2224], ["Si", 0.875, 0.125, 0.2224], ["Si", 0.625, 0.875, 0.2224], ["Si", 0.875, 0.625, 0.2224], ["Si", 0.0, 0.25, 0.1779], ["Si", 0.25, 0.0, 0.1779], ["Si", 0.0, 0.75, 0.1779], ["Si", 0.25, 0.5, 0.1779], ["Si", 0.5, 0.25, 0.1779], ["Si", 0.75, 0.0, 0.1779], ["Si", 0.5, 0.75, 0.1779], ["Si", 0.75, 0.5, 0.1779], ["Si", 0.125, 0.125, 0.1334], ["Si", 0.375, 0.375, 0.1334], ["Si", 0.125, 0.625, 0.1334], ["Si", 0.375, 0.875, 0.1334], ["Si", 0.625, 0.125, 0.1334], ["Si", 0.875, 0.375, 0.1334], ["Si", 0.625, 0.625, 0.1334], ["Si", 0.875, 0.875, 0.1334], ["Si", 0.9959, 0.9996, 0.0889], ["Si", 0.2446, 0.256, 0.0876], ["Si", 0.999, 0.4989, 0.0876], ["Si", 0.2465, 0.756, 0.0853], ["Si", 0.4995, 0.997, 0.0895], ["Si", 0.7456, 0.2566, 0.0879], ["Si", 0.4922, 0.505, 0.0865], ["Si", 0.7467, 0.7574, 0.0897], ["Si", 0.1186, 0.3767, 0.0383], ["Si", 0.3727, 0.1239, 0.0483], ["Si", 0.1137, 0.8812, 0.0404], ["Si", 0.3728, 0.6345, 0.0376], ["Si", 0.6125, 0.3753, 0.0424], ["Si", 0.8681, 0.1233, 0.046], ["Si", 0.6285, 0.883, 0.0428], ["Si", 0.8687, 0.6289, 0.0477], ["Si", 0.0006, 0.2207, 0.997], ["Si", 0.2283, 0.0326, 0.0011], ["Si", 0.9999, 0.7298, 0.9979], ["Si", 0.2226, 0.5333, 0.9924], ["Si", 0.5022, 0.2266, 0.999], ["Si", 0.7185, 0.0402, 0.9969], ["Si", 0.5307, 0.7423, 0.9955], ["Si", 0.7248, 0.5266, 0.0037], ["O", 0.4614, 0.843, 0.7545], ["Ti", 0.115, 0.6465, 0.6882], ["N", 0.388, 0.2084, 0.6437], ["O", 0.0103, 0.6839, 0.5512], ["O", 0.014, 0.7672, 0.6556], ["O", 0.6133, 0.1246, 0.4508], ["Ti", 0.8519, 0.4857, 0.6331], ["Ti", 0.4071, 0.3187, 0.6968], ["O", 0.7085, 0.535, 0.5372], ["O", 0.315, 0.4019, 0.8295], ["O", 0.9456, 0.5413, 0.6802], ["O", 0.5354, 0.7723, 0.539], ["N", 0.3206, 0.3019, 0.5708], ["O", 0.0146, 0.0429, 0.6545], ["Ti", 0.8814, 0.414, 0.9154], ["O", 0.8056, 0.477, 0.9634], ["Ti", 0.2721, 0.9878, 0.5005], ["Ti", 0.5052, 0.9357, 0.5489], ["N", 0.7896, 0.9926, 0.9485], ["O", 0.8619, 0.5549, 0.8815], ["O", 0.7922, 0.3119, 0.8807], ["Ti", 0.5562, 0.0846, 0.8469], ["Ti", 0.9704, 0.0128, 0.5586], ["O", 0.9293, 0.7503, 0.9514], ["N", 0.9975, 0.1057, 0.8901], ["O", 0.4497, 0.5645, 0.8743], ["N", 0.8291, 0.5175, 0.7805], ["O", 0.6201, 0.2031, 0.6152], ["O", 0.2078, 0.5659, 0.6503], ["O", 0.4357, 0.9723, 0.4814], ["O", 0.3271, 0.0328, 0.5533], ["N", 0.1289, 0.1424, 0.9756], ["O", 0.2164, 0.79, 0.7001], ["N", 0.758, 0.821, 0.8717], ["Ti", 0.2365, 0.3024, 0.9476], ["O", 0.3776, 0.5775, 0.7708], ["Ti", 0.7338, 0.6646, 0.7725], ["O", 0.9713, 0.9897, 0.4991], ["O", 0.5378, 0.4192, 0.727], ["N", 0.2535, 0.4843, 0.9402], ["Ti", 0.1163, 0.9154, 0.6471], ["O", 0.8132, 0.8068, 0.7805], ["Ti", 0.3278, 0.4443, 0.5283], ["O", 0.9399, 0.4879, 0.4879], ["Ti", 0.3646, 0.8731, 0.9136], ["N", 0.2936, 0.0087, 0.7541], ["O", 0.2874, 0.3585, 0.7356], ["O", 0.1723, 0.1755, 0.8131], ["Ti", 0.7799, 0.3846, 0.8191], ["O", 0.8215, 0.7135, 0.493], ["O", 0.6016, 0.4099, 0.8144], ["N", 0.2256, 0.2022, 0.892], ["O", 0.9565, 0.3113, 0.8163], ["N", 0.5947, 0.6757, 0.8103], ["Ti", 0.9797, 0.2684, 0.5928], ["O", 0.3056, 0.7535, 0.5996], ["O", 0.761, 0.2498, 0.4989], ["Ti", 0.5806, 0.279, 0.7654], ["Ti", 0.1746, 0.7787, 0.8454], ["Ti", 0.2863, 0.5613, 0.8865], ["O", 0.6236, 0.6319, 0.4564], ["O", 0.3408, 0.7879, 0.8172], ["Ti", 0.1408, 0.0383, 0.779], ["N", 0.6094, 0.1344, 0.9779], ["N", 0.4526, 0.5143, 0.5765], ["Ti", 0.939, 0.7756, 0.5984], ["Ti", 0.359, 0.5974, 0.6212], ["N", 0.1692, 0.1021, 0.4667], ["Ti", 0.8863, 0.7202, 0.8939], ["Ti", 0.5742, 0.5459, 0.6851], ["Ti", 0.8667, 0.5815, 0.5306], ["O", 0.2765, 0.3343, 0.484], ["N", 0.2836, 0.9665, 0.954], ["Ti", 0.476, 0.3321, 0.5983], ["O", 0.9014, 0.2521, 0.957], ["Ti", 0.0641, 0.2432, 0.8629], ["O", 0.4764, 0.9644, 0.6891], ["Ti", 0.7782, 0.9407, 0.818], ["Ti", 0.0247, 0.2052, 0.681], ["Ti", 0.8348, 0.1292, 0.913], ["Ti", 0.2901, 0.8369, 0.7565], ["Ti", 0.9562, 0.4773, 0.7384], ["O", 0.5095, 0.814, 0.948], ["N", 0.5332, 0.1839, 0.713], ["O", 0.4669, 0.2092, 0.8757], ["N", 0.4953, 0.9347, 0.8726], ["Ti", 0.4063, 0.8678, 0.6447], ["N", 0.7161, 0.0611, 0.8708], ["O", 0.0933, 0.1436, 0.568], ["N", 0.4638, 0.1717, 0.7948], ["N", 0.2294, 0.8139, 0.4988], ["Ti", 0.2458, 0.4868, 0.7763], ["O", 0.8627, 0.1579, 0.5715], ["Ti", 0.5089, 0.8289, 0.8152], ["O", 0.1353, 0.8639, 0.7904], ["O", 0.4681, 0.6822, 0.6571], ["Ti", 0.524, 0.1079, 0.6526], ["N", 0.6119, 0.975, 0.7954], ["O", 0.6636, 0.6487, 0.7176], ["O", 0.6909, 0.4773, 0.6501], ["O", 0.9015, 0.2876, 0.6456], ["O", 0.0456, 0.102, 0.7351], ["O", 0.8507, 0.9036, 0.5801], ["O", 0.2688, 0.9807, 0.6399], ["O", 0.9268, 0.4234, 0.5783], ["Ti", 0.1602, 0.0535, 0.9134], ["O", 0.2253, 0.5711, 0.5465], ["O", 0.9049, 0.0439, 0.8004], ["Ti", 0.3411, 0.2369, 0.8402], ["O", 0.1214, 0.6233, 0.4564], ["Ti", 0.6668, 0.9192, 0.9084], ["N", 0.505, 0.9539, 0.609], ["N", 0.1116, 0.56, 0.7438], ["O", 0.4345, 0.4434, 0.6545], ["O", 0.1887, 0.6016, 0.8362], ["O", 0.5626, 0.3032, 0.5465], ["N", 0.382, 0.2747, 0.9684], ["Ti", 0.5526, 0.5996, 0.5339], ["Ti", 0.2563, 0.1697, 0.5988], ["Ti", 0.9145, 0.2007, 0.773], ["O", 0.1108, 0.633, 0.9877], ["O", 0.0443, 0.3729, 0.9009], ["O", 0.222, 0.9363, 0.8731], ["N", 0.7481, 0.2528, 0.7794], ["N", 0.9653, 0.3127, 0.7264], ["O", 0.1311, 0.2569, 0.6375], ["N", 0.452, 0.5156, 0.4924], ["N", 0.0846, 0.8837, 0.585], ["Ti", 0.4927, 0.5409, 0.8182], ["O", 0.8388, 0.6306, 0.603], ["O", 0.2726, 0.7262, 0.9015], ["Ti", 0.1803, 0.7357, 0.5528], ["Ti", 0.6865, 0.193, 0.5516], ["Ti", 0.4781, 0.0313, 0.7499], ["O", 0.6288, 0.043, 0.5378], ["O", 0.0161, 0.7738, 0.8637], ["O", 0.6287, 0.6312, 0.9846]]}, "structure_after_r2scan": {"lattice_angstrom": [[10.88, 0.0, 0.0], [0.0, 10.88, 0.0], [0.0, 0.0, 30.58]], "sites_fractional": [["Si", 0.0377, 0.0208, 0.4499], ["Si", 0.2357, 0.2298, 0.4461], ["Si", 0.0189, 0.5202, 0.4425], ["Si", 0.2225, 0.7314, 0.4469], ["Si", 0.5165, 0.0199, 0.4373], ["Si", 0.7295, 0.2206, 0.4474], ["Si", 0.5175, 0.5257, 0.4402], ["Si", 0.7424, 0.7168, 0.4443], ["Si", 0.1202, 0.3659, 0.402], ["Si", 0.375, 0.1325, 0.3974], ["Si", 0.1219, 0.8743, 0.4014], ["Si", 0.3716, 0.6326, 0.4005], ["Si", 0.6295, 0.3731, 0.4031], ["Si", 0.8847, 0.125, 0.4052], ["Si", 0.6347, 0.8706, 0.4027], ["Si", 0.8793, 0.6215, 0.3966], ["Si", 0.9966, 0.249, 0.3558], ["Si", 0.2492, 0.9996, 0.3561], ["Si", 0.0003, 0.7527, 0.3547], ["Si", 0.2484, 0.4973, 0.3574], ["Si", 0.504, 0.255, 0.3552], ["Si", 0.7572, 0.0, 0.3579], ["Si", 0.502, 0.7532, 0.3563], ["Si", 0.7495, 0.4959, 0.3554], ["Si", 0.125, 0.125, 0.3113], ["Si", 0.375, 0.375, 0.3113], ["Si", 0.125, 0.625, 0.3113], ["Si", 0.375, 0.875, 0.3113], ["Si", 0.625, 0.125, 0.3113], ["Si", 0.875, 0.375, 0.3113], ["Si", 0.625, 0.625, 0.3113], ["Si", 0.875, 0.875, 0.3113], ["Si", 0.0, 0.0, 0.2668], ["Si", 0.25, 0.25, 0.2668], ["Si", 0.0, 0.5, 0.2668], ["Si", 0.25, 0.75, 0.2668], ["Si", 0.5, 0.0, 0.2668], ["Si", 0.75, 0.25, 0.2668], ["Si", 0.5, 0.5, 0.2668], ["Si", 0.75, 0.75, 0.2668], ["Si", 0.125, 0.375, 0.2224], ["Si", 0.375, 0.125, 0.2224], ["Si", 0.125, 0.875, 0.2224], ["Si", 0.375, 0.625, 0.2224], ["Si", 0.625, 0.375, 0.2224], ["Si", 0.875, 0.125, 0.2224], ["Si", 0.625, 0.875, 0.2224], ["Si", 0.875, 0.625, 0.2224], ["Si", 0.0, 0.25, 0.1779], ["Si", 0.25, 0.0, 0.1779], ["Si", 0.0, 0.75, 0.1779], ["Si", 0.25, 0.5, 0.1779], ["Si", 0.5, 0.25, 0.1779], ["Si", 0.75, 0.0, 0.1779], ["Si", 0.5, 0.75, 0.1779], ["Si", 0.75, 0.5, 0.1779], ["Si", 0.125, 0.125, 0.1334], ["Si", 0.375, 0.375, 0.1334], ["Si", 0.125, 0.625, 0.1334], ["Si", 0.375, 0.875, 0.1334], ["Si", 0.625, 0.125, 0.1334], ["Si", 0.875, 0.375, 0.1334], ["Si", 0.625, 0.625, 0.1334], ["Si", 0.875, 0.875, 0.1334], ["Si", 0.9982, 0.9984, 0.0898], ["Si", 0.2481, 0.2524, 0.0882], ["Si", 0.0009, 0.4962, 0.0889], ["Si", 0.2502, 0.7538, 0.0862], ["Si", 0.5012, 0.9953, 0.0902], ["Si", 0.7481, 0.2547, 0.088], ["Si", 0.4961, 0.5024, 0.0867], ["Si", 0.7494, 0.7541, 0.0906], ["Si", 0.1201, 0.3722, 0.0399], ["Si", 0.3794, 0.124, 0.0485], ["Si", 0.1189, 0.8807, 0.0422], ["Si", 0.377, 0.6325, 0.0385], ["Si", 0.6166, 0.3727, 0.0421], ["Si", 0.8734, 0.1215, 0.0463], ["Si", 0.6331, 0.881, 0.0443], ["Si", 0.8715, 0.6248, 0.0492], ["Si", 0.0075, 0.2177, 0.9973], ["Si", 0.2343, 0.0301, 0.0031], ["Si", 0.0059, 0.7278, 0.0029], ["Si", 0.2222, 0.5283, 0.9971], ["Si", 0.5125, 0.2208, 0.999], ["Si", 0.7255, 0.0343, 0.9988], ["Si", 0.5394, 0.739, 0.9979], ["Si", 0.731, 0.5223, 0.0047], ["O", 0.4727, 0.8082, 0.7554], ["Ti", 0.127, 0.6066, 0.6895], ["N", 0.4121, 0.1706, 0.6361], ["O", 0.0258, 0.6689, 0.5489], ["O", 0.0403, 0.7278, 0.6534], ["O", 0.6145, 0.1239, 0.4523], ["Ti", 0.8575, 0.4905, 0.6331], ["Ti", 0.4253, 0.2795, 0.6892], ["O", 0.7204, 0.5257, 0.5359], ["O", 0.3188, 0.3643, 0.8176], ["O", 0.9505, 0.5183, 0.6838], ["O", 0.5386, 0.7547, 0.5369], ["N", 0.3312, 0.2848, 0.5687], ["O", 0.0821, 0.9914, 0.6645], ["Ti", 0.8896, 0.4106, 0.916], ["O", 0.8087, 0.4685, 0.9639], ["Ti", 0.2795, 0.9772, 0.5012], ["Ti", 0.5194, 0.9186, 0.5464], ["N", 0.7981, 0.9839, 0.9501], ["O", 0.8952, 0.5602, 0.8877], ["O", 0.7937, 0.3178, 0.8794], ["Ti", 0.5669, 0.0611, 0.8454], ["Ti", 0.9842, 0.9915, 0.5555], ["O", 0.9313, 0.7542, 0.9573], ["N", 0.0055, 0.0953, 0.8923], ["O", 0.4427, 0.5188, 0.8722], ["N", 0.8371, 0.4852, 0.7828], ["O", 0.6456, 0.1781, 0.6128], ["O", 0.2252, 0.5292, 0.6526], ["O", 0.4424, 0.9671, 0.4816], ["O", 0.3404, 0.0147, 0.5551], ["N", 0.1363, 0.1382, 0.9763], ["O", 0.2254, 0.7447, 0.7051], ["N", 0.7661, 0.8069, 0.8748], ["Ti", 0.2465, 0.2907, 0.9484], ["O", 0.385, 0.5436, 0.766], ["Ti", 0.7387, 0.631, 0.7753], ["O", 0.9811, 0.9677, 0.4969], ["O", 0.5422, 0.3831, 0.723], ["N", 0.2525, 0.4731, 0.9458], ["Ti", 0.1651, 0.8643, 0.6494], ["O", 0.8195, 0.7713, 0.7842], ["Ti", 0.3368, 0.4293, 0.5274], ["O", 0.9425, 0.4897, 0.4879], ["Ti", 0.3792, 0.8741, 0.9168], ["N", 0.3075, 0.9702, 0.7527], ["O", 0.2934, 0.3074, 0.7236], ["O", 0.1838, 0.142, 0.8133], ["Ti", 0.7794, 0.3519, 0.8176], ["O", 0.8194, 0.722, 0.4911], ["O", 0.6018, 0.3776, 0.8096], ["N", 0.2324, 0.193, 0.8917], ["O", 0.9561, 0.2754, 0.8156], ["N", 0.5996, 0.6418, 0.8132], ["Ti", 0.9903, 0.225, 0.6015], ["O", 0.3205, 0.7293, 0.6015], ["O", 0.7761, 0.2371, 0.4975], ["Ti", 0.5862, 0.2453, 0.7616], ["Ti", 0.1877, 0.7678, 0.8525], ["Ti", 0.2944, 0.5608, 0.8963], ["O", 0.6264, 0.6249, 0.4572], ["O", 0.3554, 0.7565, 0.8204], ["Ti", 0.1577, 0.0033, 0.7807], ["N", 0.6223, 0.1308, 0.9775], ["N", 0.4718, 0.49, 0.574], ["Ti", 0.9668, 0.7598, 0.5986], ["Ti", 0.3616, 0.5673, 0.6156], ["N", 0.1746, 0.0925, 0.4679], ["Ti", 0.9043, 0.7225, 0.8996], ["Ti", 0.5802, 0.5177, 0.684], ["Ti", 0.8694, 0.5948, 0.5261], ["O", 0.2723, 0.327, 0.4845], ["N", 0.2931, 0.9654, 0.9563], ["Ti", 0.4922, 0.3063, 0.5939], ["O", 0.9095, 0.2469, 0.9564], ["Ti", 0.0713, 0.2294, 0.8634], ["O", 0.5347, 0.9257, 0.6887], ["Ti", 0.7867, 0.9101, 0.8197], ["Ti", 0.0561, 0.1603, 0.6861], ["Ti", 0.8386, 0.1181, 0.9159], ["Ti", 0.3029, 0.7969, 0.7594], ["Ti", 0.9642, 0.4406, 0.7397], ["O", 0.5246, 0.815, 0.9504], ["N", 0.5425, 0.1482, 0.7094], ["O", 0.4708, 0.1813, 0.8734], ["N", 0.5107, 0.9135, 0.8724], ["Ti", 0.4549, 0.8309, 0.6464], ["N", 0.7224, 0.0483, 0.8723], ["O", 0.1059, 0.1128, 0.5701], ["N", 0.4725, 0.1388, 0.7917], ["N", 0.2438, 0.8026, 0.4985], ["Ti", 0.2657, 0.4315, 0.764], ["O", 0.8785, 0.1321, 0.5673], ["Ti", 0.5217, 0.7986, 0.8176], ["O", 0.1505, 0.8326, 0.794], ["O", 0.4836, 0.6461, 0.6545], ["Ti", 0.5544, 0.0752, 0.6481], ["N", 0.6217, 0.9443, 0.7954], ["O", 0.669, 0.6114, 0.72], ["O", 0.7008, 0.4566, 0.6487], ["O", 0.9214, 0.175, 0.6515], ["O", 0.0511, 0.0634, 0.7404], ["O", 0.874, 0.8876, 0.5829], ["O", 0.3181, 0.9282, 0.6497], ["O", 0.9344, 0.3831, 0.5967], ["Ti", 0.1689, 0.0444, 0.9144], ["O", 0.2444, 0.5514, 0.5555], ["O", 0.91, 0.0127, 0.8031], ["Ti", 0.3457, 0.2054, 0.8372], ["O", 0.1283, 0.6167, 0.4577], ["Ti", 0.6742, 0.9072, 0.9107], ["N", 0.5341, 0.928, 0.6067], ["N", 0.1221, 0.5159, 0.7448], ["O", 0.4508, 0.4093, 0.6495], ["O", 0.1853, 0.5973, 0.8525], ["O", 0.5738, 0.2725, 0.5432], ["N", 0.3922, 0.2642, 0.967], ["Ti", 0.5628, 0.5829, 0.5313], ["Ti", 0.272, 0.1518, 0.5959], ["Ti", 0.919, 0.1652, 0.7731], ["O", 0.1149, 0.6317, 0.9893], ["O", 0.0484, 0.3604, 0.8988], ["O", 0.2459, 0.9307, 0.8745], ["N", 0.7516, 0.2169, 0.7772], ["N", 0.9842, 0.278, 0.7265], ["O", 0.1459, 0.2263, 0.6389], ["N", 0.457, 0.5013, 0.4907], ["N", 0.1129, 0.8596, 0.5846], ["Ti", 0.4899, 0.5079, 0.8165], ["O", 0.8508, 0.6236, 0.5987], ["O", 0.297, 0.7243, 0.9098], ["Ti", 0.1956, 0.7232, 0.5522], ["Ti", 0.705, 0.1678, 0.5479], ["Ti", 0.4918, 0.9936, 0.7481], ["O", 0.65, 0.0168, 0.5336], ["O", 0.0339, 0.7934, 0.8729], ["O", 0.6359, 0.6281, 0.9856]]}, "definitions": "The barrier for holes is the channel's valence edge less the insulator's, and that for electrons is the insulator's conduction edge less the channel's. By our own rule, the glass's valence edge passes over one filled level for every 20 anions, which in oxides usually puts it 0.2 to 0.7 eV under the highest, and with nitrogen can put it further. Its conduction edge passes over up to as many empty levels that are spread over fewer than ten atoms.", "notes_on_the_results": {"why_null": "Most of this design's stacks have no gap, so charge can cross their interfaces and pin the line-up. The mean barriers are left null, as are those of each stack with no gap."}, "run_times": ["r²SCAN and HSE06 on the channel's crystal in our DFT code (8 atoms): 26 s on 16 vCPUs (Intel Xeon).", "melt, quench and vibrations of the glass with PET-MAD, 6 runs (107 atoms): 1,959 to 2,448 s each on 4 vCPUs (AMD EPYC).", "r²SCAN relaxation of the glass in our DFT code, 6 runs (107 atoms): 174 to 356 s each on 16 vCPUs (AMD EPYC).", "levels of the glass in our DFT code, once with HSE06 and twice with dielectric-dependent PBE0, 6 runs (107 atoms): 289 to 565 s each on 16 vCPUs (AMD EPYC).", "melt and quench of the insulator on the channel with PET-MAD, 10 runs (225 atoms): 580 to 1,264 s each on 16 vCPUs (AMD EPYC, Intel Xeon).", "r²SCAN relaxation of the stack in our DFT code, 10 runs (225 atoms): 143 to 339 s each on 16 vCPUs (AMD EPYC, Intel Xeon)."]}